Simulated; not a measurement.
{"formula": "Tl2PbHgCl6", "space_group": "R3", "property": "Bader charges", "method": {"name": "r²SCAN+rVV10, with Bader's analysis of the density", "program": "our DFT code", "known_error": "In our tests on over 100 crystals, our DFT code's and VASP's mean charges of an element differed by 0.01 e in the median, and by about 0.3 e at most, in perchlorates, where our DFT code's match a calculation with all the electrons."}, "notes": ["A Bader charge is not an oxidation state: in a salt it's usually smaller, and in an alloy it also counts how the atoms share the space.", "Our own script averages the atoms' charges, and gives any maximum of the density on a bond between two like atoms of a non-metal or metalloid to those atoms.", "The values leave out spin–orbit coupling.", "The remaining notes are on the crystal's structure and ground state.", "Without spin–orbit coupling, the gap in r²SCAN+rVV10 of a halide of Tl or Pb is typically about 10% too narrow.", "With spin–orbit coupling a gap in r²SCAN+rVV10 is usually too narrow, so it needn't be nearer the real one than the gap without."], "structure": {"cell": {"a": 7.638, "c": 17.85}, "sites": [["Tl", "3a", 0, 0, 0], ["Tl", "3a", 0, 0, 0.4963], ["Pb", "3a", 0, 0, 0.7324], ["Hg", "3a", 0, 0, 0.2326], ["Cl", "9b", 0.0798, 0.332, 0.3045], ["Cl", "9b", 0.0906, 0.7283, 0.8067]], "relaxed_in": "r²SCAN+rVV10", "starting_structure": "a calculated one from the Alexandria database"}, "values": {"mean_charges_e": {"Tl": 0.78, "Pb": 1.33, "Hg": 0.97, "Cl": -0.64}, "mean_basin_volumes_Å3": {"Tl": 34.0, "Pb": 23.5, "Hg": 19.6, "Cl": 31.6}}, "ground_state": {"method": "r²SCAN+rVV10", "program": "our DFT code", "energy_above_hull_meV_per_atom": 60, "magnetic_order": "none"}, "run_times": {"this_property": ["Our DFT code, r²SCAN+rVV10 single point with Bader charges (10 atoms, 5×5×5 k-mesh): 57 s on 4 vCPUs (Intel Xeon)."]}}